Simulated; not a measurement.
{"formula": "Cs3Ac(AsO4)2", "space_group": "P-3m1", "property": "relaxed structure and formation energy", "method": {"name": "r²SCAN", "program": "dft", "known_error": "On oxides and halides in our tests, it missed measured formation enthalpies by 0.07 eV per atom and volumes by 1% on average."}, "notes": ["A learned potential took the relaxation's first steps, and DFT finished it. No distortion of lower symmetry was looked for, except any that an order of spins or orbitals brings, so the crystal may be unstable against one.", "The values with spin–orbit coupling rest on a further run, with no atom moved. All the others leave it out.", "The hull is built from a list of measured and predicted phases of these elements, in the same method. Most of those were relaxed by a learned potential and then loosely by DFT, which in a few left the potential's cell as it was.", "A label such as Cs1 counts that element's sites, in the structure's order.", "The formation energy is relative to bcc Cs, fcc Ac, black As (not its usual form) and O₂ molecules.", "Our list of phases has no other structure of this formula, so none was compared.", "Actinium has no stable isotope, so this crystal is radioactive.", "The gap in r²SCAN is typically 20 to 30% too narrow, by our tests."], "values": {"formation_energy_eV_per_atom": -2.195, "energy_above_hull_meV_per_atom": 1, "cohesive_energy_eV_per_atom": 4.63, "band_gap_eV": 4.62, "gap_is_direct": true, "least_direct_gap_eV": 4.62, "density_g_per_cm3": 5.13, "volume_Å3_per_atom": 20.9, "magnetic_order": "none", "formation_energy_with_spin_orbit_eV_per_atom": -2.194, "band_gap_with_spin_orbit_eV": 4.57, "least_direct_gap_with_spin_orbit_eV": 4.57, "dimensions_of_bonding": 3, "is_polar": false, "nearest_neighbours_Å": {"As–O": 1.66, "Ac–O": 2.48, "Cs–O": 2.83}, "neighbours": {"Cs1": "12 O (6 at 3.52 and 6 at 3.65 Å)", "Cs2": "7 O (1 at 2.83 and 6 at 3.20 Å) [6 more O at 3.93 Å]", "Ac": "6 O at 2.48 Å [AcO₆ octahedron]", "As": "4 O (1 at 1.66 and 3 at 1.71 Å) [AsO₄ tetrahedron]", "O1": "1 As at 1.66 Å and 4 Cs (1 at 2.83 and 3 at 3.65 Å)", "O2": "1 As at 1.71 Å, 1 Ac at 2.48 Å and 3 Cs (2 at 3.20 and 1 at 3.52 Å)"}, "lowest_mixture_of_other_formulas": [{"formula": "Cs3AsO4", "space_group": "Pnma", "share_of_atoms": 0.571, "formation_energy_eV_per_atom": -1.858, "structure_is_from": "the Materials Project"}, {"formula": "AcAsO4", "space_group": "P2_1/c", "share_of_atoms": 0.429, "formation_energy_eV_per_atom": -2.647, "structure_is_by_analogy": true}], "energy_above_that_mixture_meV_per_atom": 1}, "structure": {"cell": {"a": 6.235, "c": 8.689}, "sites": [["Cs", "1a", 0, 0, 0], ["Cs", "2d", "1/3", "2/3", 0.2537], ["Ac", "1b", 0, 0, 0.5], ["As", "2d", "1/3", "2/3", 0.7365], ["O", "2d", "1/3", "2/3", 0.9278], ["O", "6i", 0.1855, 0.8145, 0.6674]], "relaxed_in": "r²SCAN", "before_relaxation": {"source": "a calculated one from the Alexandria database", "space_group": "P-3m1", "cell": {"a": 6.293, "c": 8.872}, "sites": [["Cs", "1a", 0, 0, 0], ["Cs", "2d", "1/3", "2/3", 0.2473], ["Ac", "1b", 0, 0, 0.5], ["As", "2d", "1/3", "2/3", 0.7334], ["O", "2d", "1/3", "2/3", 0.9245], ["O", "6i", 0.1838, 0.8162, 0.6653]]}}, "notes_on_the_results": {"notes": ["Through its 6 O, Ac shares corners with 6 As. Through its 4 O, As shares corners with 3 Ac. That count leaves out Cs.", "The relaxed crystal is itself among the listed phases, one from Alexandria.", "No moments survive from a start with parallel spins.", "The band gap is direct, at Γ."]}, "run_times": {"relaxation_and_ground_state": ["The learned potential PET-MAD, first guess at the structure, which DFT may not use (14 atoms): 10 s on 4 vCPUs (Intel Xeon).", "r²SCAN single point, 3 runs (14 atoms): from 8 s (36 k-points) to 22 s (36 k-points, spin-polarised) on 4 vCPUs (AMD EPYC), summing to 50 s.", "r²SCAN relaxation (14 atoms, 36 k-points, 8 steps): 64 s on 4 vCPUs (Intel Xeon).", "r²SCAN single point with band energies, 2 runs (14 atoms, 36 k-points): 12 s (bands at 15 k-points) and 18 s (bands at 46 k-points) on 4 vCPUs (AMD EPYC).", "r²SCAN+SOC single point with band energies (14 atoms, 36 k-points, bands at 8 k-points): 28 s on 16 vCPUs (AMD EPYC).", "Together these used 18 vCPU-minutes."]}}